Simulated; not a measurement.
{"step": "MoO2Br2* + SiCl3* → MoO2Br* + SiBrCl3*", "face": "tetragonal MoSi₂(110)", "about": "Part of a network of reactions for the thermal atomic layer deposition of MoSi2 on itself. The slab was cut from the crystal at rev-vdW-DF2's lattice (a = 3.215, c = 7.867 Å), and is 6.8 Å thick, with its lowest 50% of atoms held and Mo and Si outermost. In rev-vdW-DF2 its surface energy is 8% above that of the lowest face that was tried, (112), at chemical potentials midway between those of the film's equilibria with its two neighbouring solids. In rev-vdW-DF2's tests of this slab with Cl, CO and an adatom, a finer k-mesh than the energies' moved an energy of adsorption by up to 0.005 eV (0.2%), a wider cell (where the site was the same) by 0.007 eV (0.3%), and more held layers by 0.04 eV (2.1%), where the percentages are of those energies' mean size. The film is taken to be this form of the crystal, though it may grow in another, or be amorphous.", "method": "Plane-wave PAW DFT in our DFT code. rev-vdW-DF2 made the structures and vibrations, from starts that learned potentials proposed, and r²SCAN+rVV10, optB88-vdW and RPBE are single points on those structures. optB88-vdW is close kin to rev-vdW-DF2, so their agreement shows little, and RPBE has no dispersion, so it binds large fragments too weakly. A star marks what is adsorbed. Each fragment is alone in its cell on a clean face, where a film that grows is crowded and rough. Energies are electronic, with no zero-point energy unless they say so. The slab is Mo28Si56, with its lowest 42 atoms held, in a cell of 1.25 nm² by 25 Å, with a dipole correction. Its k-mesh is 2×2 shifted for structures and 3×3 for energies, which are extrapolated from a Gaussian smearing of 0.2 eV. Each energy had a search for lower electronic states. rev-vdW-DF2's also tested for a magnet, and the other methods have spin only where it found one. Wavenumbers are with the slab held still, so by the reduced mass the stretch of a bond to one of its atoms is too low, by up to about half where that atom is much the lighter. Reactants and products are each at their lowest found, and apart, from runs that aren't among those timed here. For a metal complex that any cycle doses, a whole silane, H2, O2, O3 and N2O, that is only among the forms in which it lands from the gas. Atoms count as bonded within 1.22 times the sum of their covalent radii plus 0.1 Å, and hollows of different stacking aren't told apart.", "search": "The learned potential PET-MAD began 18 scans and 40 guesses with the bonds half made, and refined the lowest, which it also tried at 24 other places. Another learned potential climbed from 32 copies of the lowest tops. DFT tried 3 of the lowest paths, and a lower one may exist. Moves between sites and conformers are taken to be faster than the step. One calculator jumped between all these structures, which is the likely cause of any warning on its trajectory's energy.", "known_errors": ["Against 15 barriers of small molecules on Ru, Rh, Ir and NiAl, derived from measurements (three are those of functionals that match molecular beams, one of them RPBE), the mean absolute error was 0.41 eV (46% of the mean size) in rev-vdW-DF2, 0.50 (55%) in r²SCAN+rVV10, 0.35 (39%) in optB88-vdW and 0.16 (18%) in RPBE. On average rev-vdW-DF2 put the 7 from the gas 0.56 eV (77%) too low, the 5 splittings on the surface 0.29 eV (31%) too low and the 3 recombinations 0.28 eV (22%) too high. In rev-vdW-DF2, 29 differences between them of over 0.2 eV (0.87 on average) were 58% off, and 86% had the right sign. So rev-vdW-DF2 missed our pass mark (0.2 eV and 25%, with differences under 50% off and 85% right in sign). RPBE met it. Trends between faces are barely tested. No measured case had a halogen, a precursor or a large ligand, or was on Mo or a silicide.", "In all 26 whole reactions that were checked against tabulated enthalpies (of metal halides, carbonyls and RuO₄), all four methods put the way from the gaseous precursor to the film too far uphill, by a mean 1.6 to 1.9 eV a molecule (47% to 57% of the mean size). Their spread doesn't show this error, and how it's shared among the steps is unknown.", "A random 162 steps were searched again on PET-MAD alone, about three times as hard and from another seed. In rev-vdW-DF2 its top was over 0.1 eV lower (about 14% of a typical barrier) in 24, and that much higher in 11. Only 10 of the lower ones were converged saddles that lead to the products, and those were at most 0.5 eV lower.", "As a test of the program alone, VASP made r²SCAN+rVV10 single points on the same structures for 1099 steps of smaller fragments without spin. Its barriers differed from our DFT code's by a mean 0.004 eV (0.6% of their mean size), and by at most 0.03."], "outcome": "The top is a saddle that was converged on DFT's forces, with a negative curvature along its mode. DFT relaxations from its two sides gave the structures before and after it. Those could stop at 0.05 eV/Å, so either may be a shelf and no true minimum.", "top_above_the_reactants_eV": {"rev-vdW-DF2": 0.74, "r²SCAN+rVV10": 0.8, "optB88-vdW": 0.7, "RPBE": 0.78, "range": "0.10 eV, 13% of their mean size (0.10 eV without RPBE)"}, "reaction_energy_eV": {"rev-vdW-DF2": 0.5, "r²SCAN+rVV10": 0.62, "optB88-vdW": 0.49, "RPBE": 0.43, "range": "0.19 eV, 37% of their mean size (0.13 eV without RPBE)", "signs": "agree"}, "rates": {"about": "By transition-state theory, at kT/h over the highest in free energy of the top and the two sides, with no tunnelling, diffusion or count of equivalent paths. Where two fragments meet, a constant is per site, and is to be multiplied by both coverages. The adsorbate's atoms vibrate harmonically on a rigid slab, with imaginary modes and those under 50 cm⁻¹ raised to that, which understates the entropy of what is loosely bound.", "°C": [200, 300, 400], "forward": {"rev-vdW-DF2_zero_point_change_to_the_top_eV": -0.02, "rev-vdW-DF2_prefactor_over_the_top_at_300_°C_per_s": "8.0e+12", "log10_rate_constant_per_s": {"rev-vdW-DF2": [5.1, 6.5, 7.5], "r²SCAN+rVV10": [4.5, 6.0, 7.0], "optB88-vdW": [5.6, 6.9, 7.8], "RPBE": [4.7, 6.2, 7.2], "range": [1.1, 0.9, 0.8], "range_without_RPBE": [1.1, 0.9, 0.8]}}, "backward": {"rev-vdW-DF2_zero_point_change_to_the_top_eV": 0.0, "rev-vdW-DF2_prefactor_over_the_top_at_300_°C_per_s": "1.6e+12", "log10_rate_constant_per_s": {"rev-vdW-DF2": [9.5, 10.0, 10.3], "r²SCAN+rVV10": [10.2, 10.5, 10.8], "optB88-vdW": [9.9, 10.3, 10.6], "RPBE": [8.4, 9.0, 9.5], "range": [1.8, 1.5, 1.3], "range_without_RPBE": [0.7, 0.5, 0.5]}}}, "in_rev-vdW-DF2": {"apart": {"MoO2Br2*": "Mo to 2 Mo and 2 Si; Br to 1 Mo (×2); O to 1 Si; O to 1 Mo", "SiCl3*": "Cl to 1 Mo (×2); Si to 1 Mo and 1 Si", "MoO2Br*": "Mo to 2 Mo and 2 Si; Br to 1 Mo; O to 1 Mo (×2)", "SiBrCl3*": "Si to 1 Si; Cl to 1 Mo (×2); Br to 1 Mo"}, "along_the_path": {"before": {"eV_against_the_top_on_the_structures_mesh": -0.24, "parting_Mo1–Br2_Å": 2.62, "forming_Br2–Si7_Å": 4.01, "bonded": "Mo to 2 Mo and 2 Si; Br to 1 Mo and 1 Si; Br to 1 Mo; O to 1 Mo (×2); Cl to 1 Mo (×2); Si to 1 Si"}, "top": {"eV_against_the_top_on_the_structures_mesh": 0.0, "parting_Mo1–Br2_Å": 3.41, "forming_Br2–Si7_Å": 3.35, "bonded": "Mo to 2 Mo and 2 Si; Br to 1 Mo (×2); O to 1 Mo (×2); Cl to 1 Mo (×2); Si to 1 Si"}, "after": {"eV_against_the_top_on_the_structures_mesh": -0.21, "parting_Mo1–Br2_Å": 4.47, "forming_Br2–Si7_Å": 2.58, "bonded": "Mo to 2 Mo and 2 Si; Br to 1 Mo (×2); O to 1 Mo (×2); Cl to 1 Mo (×2); Si to 1 Si"}}, "at_the_top": {"bonds_to_the_slab_Å": {"Mo1–Si(s)": [2.42, 2.58], "Mo1–Mo(s)": [2.94, 2.94], "Br2–Mo(s)": [2.65], "Br3–Mo(s)": [2.96], "O4–Mo(s)": [2.1], "O5–Mo(s)": [2.11], "Cl6–Mo(s)": [2.66], "Si7–Si(s)": [2.43], "Cl9–Mo(s)": [2.65]}, "own_bonds_Å": {"Mo1–Br3": 2.57, "Mo1–O4": 1.85, "Mo1–O5": 1.85, "Cl6–Si7": 2.22, "Si7–Cl8": 2.07, "Si7–Cl9": 2.21}, "bader_charge_e": -1.97, "bader_charges_e": {"Mo1": 1.3, "Br2": -0.47, "Br3": -0.44, "O4": -0.97, "O5": -0.97, "Cl6": -0.67, "Si7": 1.63, "Cl8": -0.7, "Cl9": -0.67}, "work_function_eV": {"clean": 4.45, "with_it": 5.05}, "d_band_centre_of_the_bonded_atoms_when_clean_eV": -0.11, "largest_move_of_a_slab_atom_Å": 0.24, "wavenumbers_cm-1": "61i 44 56 59 60 71 75 88 101 131 142 146 149 173 184 192 198 201 218 223 319 338 372 373 524 656 679", "structure_Å": "Mo1 0.00 0.00 1.94; Br2 -3.28 0.72 2.48; Br3 2.45 -0.50 2.56; O4 -0.15 1.84 2.08; O5 -0.86 -1.63 2.07; Cl6 -7.19 4.14 2.56; Si7 -5.04 3.57 2.60; Cl8 -4.92 3.05 4.60; Cl9 -3.70 5.33 2.55; Si(s) 1.21 -0.22 -0.15; Si(s) -1.47 0.29 -0.17; Mo(s) -0.59 -2.18 0.05; Mo(s) 0.25 2.24 0.06; Mo(s) -3.96 0.74 -0.08; Mo(s) 3.69 -0.70 -0.11; Mo(s) -7.45 3.78 -0.05; Si(s) -4.87 3.15 0.21; Mo(s) -3.18 5.27 -0.05"}}, "run_times": ["a search for a fragment's poses with the learned potential PET-MAD (89 atoms): 1,295 s on 16 vCPUs (AMD EPYC).", "a search for a step's saddles with the learned potential PET-MAD (93 atoms): 2,105 s on 16 vCPUs (Intel Xeon).", "rev-vdW-DF2 search for a saddle and its ends in our DFT code, with the learned potential PET-MAD choosing the steps (93 atoms): 1,339 s on 16 vCPUs (Intel Xeon).", "rev-vdW-DF2 relaxation of a slab in our DFT code (84 atoms): 23 s on 16 vCPUs (AMD EPYC).", "rev-vdW-DF2 single point on a slab in our DFT code, with a search for lower electronic states, 3 runs (84 to 93 atoms): 23 to 673 s each on 16 vCPUs (AMD EPYC, Intel Xeon).", "r²SCAN+rVV10 single point on a slab in our DFT code, with a search for lower electronic states, 2 runs (84 to 93 atoms): 89 to 168 s each on 16 vCPUs (AMD EPYC).", "optB88-vdW single point on a slab in our DFT code, with a search for lower electronic states, 2 runs (84 to 93 atoms): 34 to 62 s each on 16 vCPUs (AMD EPYC, Intel Xeon).", "RPBE single point on a slab in our DFT code, with a search for lower electronic states, 2 runs (84 to 93 atoms): 28 to 37 s each on 16 vCPUs (AMD EPYC).", "searches for saddles and their ends with a learned potential, and not DFT (93 atoms): 31 s on one shared H100.", "rev-vdW-DF2 force constants of an adsorbate by finite differences in our DFT code, 2 runs (93 atoms): 260 to 476 s each on 16 vCPUs (AMD EPYC, Intel Xeon)."]}